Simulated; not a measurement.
{"formula": "Y2NiGe6", "space_group": "Cmmm", "property": "relaxed structure and formation energy", "method": {"name": "r²SCAN", "program": "dft", "known_error": "On alloys and other crystals with few anions or none in our tests, it missed measured formation enthalpies by 0.05 eV per atom and volumes by 1.5% on average. Its competing phases and elements may have used any of our builds. Put on one zero, their energies agreed within 0.13 meV per atom in nine of ten, but about one magnetic run in fifty ended in another state."}, "notes": ["A learned potential took the relaxation's first steps, and DFT finished it. No distortion of lower symmetry was looked for, except any that an order of spins or orbitals brings, so the crystal may be unstable against one.", "The hull is built from a list of measured and predicted phases of these elements, in the same method. Most of those were relaxed by a learned potential and then loosely by DFT, which in a few left the potential's cell as it was.", "In our tests the cohesive energies of 22 transition metals missed by 0.4 eV per atom on average, and a compound carries its elements' errors in proportion.", "The states at the Fermi level are averaged over about 0.1 eV.", "A label such as Ge1 counts that element's sites, in the structure's order.", "The formation energy is relative to hcp Y (ferromagnetic in r²SCAN, unlike the real metal; the moments lower that metal by about 40 meV per Y atom), ferromagnetic fcc Ni and diamond Ge."], "structure": {"cell": {"a": 3.932, "b": 21.689, "c": 4.059}, "sites": [["Y", "4i", 0, 0.1714, 0], ["Ni", "2c", 0.5, 0, 0.5], ["Ge", "4i", 0, 0.4365, 0], ["Ge", "4j", 0, 0.0655, 0.5], ["Ge", "4j", 0, 0.2871, 0.5]], "relaxed_in": "r²SCAN", "before_relaxation": {"source": "a calculated one from the Open Quantum Materials Database", "space_group": "Cmmm", "cell": {"a": 3.949, "b": 21.706, "c": 4.09}, "sites": [["Y", "4i", 0, 0.1737, 0], ["Ni", "2c", 0.5, 0, 0.5], ["Ge", "4i", 0, 0.4351, 0], ["Ge", "4j", 0, 0.0672, 0.5], ["Ge", "4j", 0, 0.2886, 0.5]]}}, "values": {"formation_energy_eV_per_atom": -0.509, "energy_above_hull_meV_per_atom": 58, "cohesive_energy_eV_per_atom": 4.53, "band_gap_eV": 0.0, "states_at_fermi_level_per_eV_per_atom": 0.31, "unenhanced_sommerfeld_coefficient_mJ_per_K2_per_mol_of_atoms": 0.73, "density_g_per_cm3": 6.45, "volume_Å3_per_atom": 19.23, "magnetic_order": "none", "dimensions_of_bonding": 3, "is_polar": false, "nearest_neighbours_Å": {"Ni–Ge": 2.43, "Ge–Ge": 2.54, "Y–Ge": 2.97}, "neighbours": {"Y": "10 Ge (4 at 2.97, 4 at 3.06 and 2 at 3.23 Å)", "Ni": "8 Ge (4 at 2.43 and 4 at 2.45 Å) [cube]", "Ge1": "2 Ni at 2.45 Å (112° apart), 5 Ge (1 at 2.76 and 4 at 2.83 Å) and 2 Y at 3.06 Å", "Ge2": "2 Ni at 2.43 Å (108° apart), 5 Ge (4 at 2.83 and 1 at 2.84 Å) and 2 Y at 3.06 Å", "Ge3": "2 Ge at 2.54 Å (101° apart) and 6 Y (4 at 2.97 and 2 at 3.23 Å)"}, "shortest_distances_of_other_pairs_Å": {"Y–Y": 3.93, "Ni–Ni": 3.93}, "lowest_mixture_of_other_formulas": [{"formula": "YNiGe3", "space_group": "Cmmm", "share_of_atoms": 0.556, "formation_energy_eV_per_atom": -0.607, "structure_is_from": "the Materials Project"}, {"formula": "Y3Ge5", "space_group": "Fdd2", "share_of_atoms": 0.296, "formation_energy_eV_per_atom": -0.774, "structure_is_from": "the Materials Project"}, {"formula": "Ge", "share_of_atoms": 0.148}], "energy_above_that_mixture_meV_per_atom": 58}, "notes_on_the_results": {"notes": ["Another structure of this formula, one from the Materials Project in space group Amm2, lies 34 meV per atom below the crystal. That structure has a formation energy of −0.542 eV per atom and 19.1 Å³ per atom, and is listed with 9 atoms in its primitive cell. On its own mesh of k-points, that structure's gap is zero in r²SCAN.", "No lower state came from starting with parallel or opposed spins."]}, "run_times": {"relaxation_and_ground_state": ["The learned potential PET-OMat, first guess at the structure, which DFT may not use (9 atoms): 8 s on 4 vCPUs (Intel Xeon).", "r²SCAN single point, 9 runs (9 atoms): from 6 s (243 k-points, light settings) to 28 s (243 k-points, spin-polarised, light settings) on 4 vCPUs, summing to 2.5 min.", "r²SCAN single point, 4 runs (18 atoms, spin-polarised, light settings): from 7 s (100 k-points) to 39 s (120 k-points) on 16 vCPUs, summing to 79 s.", "r²SCAN relaxation, 2 runs (9 atoms): 6 s (240 k-points, 6 steps) and 33 s (560 k-points, 5 steps) on 16 vCPUs.", "r²SCAN single point with band energies (9 atoms, 240 k-points, bands at 239 k-points): 13 s on 16 vCPUs (Intel Xeon).", "Together these used 46 vCPU-minutes."]}}